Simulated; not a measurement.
{"step": "Al(C2H5)Br2* → Al(C2H5)Br* + Br*", "face": "Al₃Ta(110)", "about": "Part of a network of reactions for the thermal atomic layer deposition of Al3Ta on itself. The slab was cut from the crystal at rev-vdW-DF2's lattice (a = 3.846, c = 8.550 Å), and is 8.1 Å thick, with its lowest 57% of atoms held and Al outermost. In rev-vdW-DF2 it had the lowest surface energy of 23 endings of 9 low-index faces that aren't polar, each in its smallest cell, at chemical potentials midway between those of the film's equilibria with its two neighbouring solids. In rev-vdW-DF2's tests of this slab with Cl, CO and an adatom, a finer k-mesh than the energies' moved an energy of adsorption by up to 0.01 eV (0.7%), a wider cell (where the site was the same) by 0.01 eV (0.6%), and more held layers by 0.04 eV (2.3%), where the percentages are of those energies' mean size.", "method": "Plane-wave PAW DFT in our DFT code. rev-vdW-DF2 made the structures and vibrations, from starts that learned potentials proposed, and r²SCAN+rVV10, optB88-vdW and RPBE are single points on those structures. optB88-vdW is close kin to rev-vdW-DF2, so their agreement shows little, and RPBE has no dispersion, so it binds large fragments too weakly. A star marks what is adsorbed. Each fragment is alone in its cell on a clean face, where a film that grows is crowded and rough. Energies are electronic, with no zero-point energy unless they say so. The slab is Al66Ta18, with its lowest 48 atoms held, in a cell of 1.40 nm² by 27.5 Å, with a dipole correction. Its k-mesh is 2×2 shifted for structures and 3×3 for energies, which are extrapolated from a Gaussian smearing of 0.2 eV. Each energy had a search for lower electronic states. rev-vdW-DF2's also tested for a magnet, and the other methods have spin only where it found one. Wavenumbers are with the slab held still, so by the reduced mass the stretch of a bond to one of its atoms is too low, by up to about half where that atom is much the lighter. Reactants and products are each at their lowest found, and apart, from runs that aren't among those timed here. Free molecules and solids were relaxed in rev-vdW-DF2 too, in cells and meshes of their own, and each method has one cutoff for them and the slab. Atoms count as bonded within 1.22 times the sum of their covalent radii plus 0.1 Å, and hollows of different stacking aren't told apart.", "search": "The learned potential PET-MAD began 18 scans and 40 guesses with the bonds half made, and refined the lowest, which it also tried at 24 other places. Another learned potential climbed from 32 copies of the lowest tops. DFT tried 4 of the lowest paths, and a lower one may exist. Moves between sites and conformers are taken to be faster than the step. One calculator jumped between all these structures, which is the likely cause of any warning on its trajectory's energy.", "known_errors": ["Against 15 barriers of small molecules on Ru, Rh, Ir and NiAl, derived from measurements (three are those of functionals that match molecular beams, one of them RPBE), the mean absolute error was 0.41 eV (46% of the mean size) in rev-vdW-DF2, 0.50 (55%) in r²SCAN+rVV10, 0.35 (39%) in optB88-vdW and 0.16 (18%) in RPBE. On average rev-vdW-DF2 put the 7 from the gas 0.56 eV (77%) too low, the 5 splittings on the surface 0.29 eV (31%) too low and the 3 recombinations 0.28 eV (22%) too high. In rev-vdW-DF2, 29 differences between them of over 0.2 eV (0.87 on average) were 58% off, and 86% had the right sign. So rev-vdW-DF2 missed our pass mark (0.2 eV and 25%, with differences under 50% off and 85% right in sign). RPBE met it. Trends between faces are barely tested. No measured case had a halogen, a precursor or a large ligand, or was on Mo or a silicide.", "In all 26 whole reactions that were checked against tabulated enthalpies (of metal halides, carbonyls and RuO₄), all four methods put the way from the gaseous precursor to the film too far uphill, by a mean 1.6 to 1.9 eV a molecule (47% to 57% of the mean size). Their spread doesn't show this error, and how it's shared among the steps is unknown.", "A random 162 steps were searched again on PET-MAD alone, about three times as hard and from another seed. In rev-vdW-DF2 its top was over 0.1 eV lower (about 14% of a typical barrier) in 24, and that much higher in 11. Only 10 of the lower ones were converged saddles that lead to the products, and those were at most 0.5 eV lower.", "As a test of the program alone, VASP made r²SCAN+rVV10 single points on the same structures for 1099 steps of smaller fragments without spin. Its barriers differed from our DFT code's by a mean 0.004 eV (0.6% of their mean size), and by at most 0.03."], "outcome": "In DFT a rough band between a minimum of the reactants and one of the products showed no saddle above both, so the top is the highest minimum on it.", "top_above_the_reactants_eV": {"rev-vdW-DF2": 0.27, "r²SCAN+rVV10": 0.32, "optB88-vdW": 0.28, "RPBE": 0.28, "range": "0.05 eV, 17% of their mean size (0.05 eV without RPBE)"}, "top_above_the_free_molecule_eV": {"rev-vdW-DF2": -1.88, "r²SCAN+rVV10": -1.96, "optB88-vdW": -1.86, "RPBE": -0.88, "range": "1.08 eV, 66% of their mean size (0.10 eV without RPBE)", "signs": "agree"}, "reaction_energy_eV": {"rev-vdW-DF2": 0.37, "r²SCAN+rVV10": 0.44, "optB88-vdW": 0.38, "RPBE": 0.3, "range": "0.14 eV, 38% of their mean size (0.07 eV without RPBE)", "signs": "agree"}, "rates": {"about": "By transition-state theory, at kT/h over the highest in free energy of the top and the two sides, with no tunnelling, diffusion or count of equivalent paths. Where two fragments meet, a constant is per site, and is to be multiplied by both coverages. The adsorbate's atoms vibrate harmonically on a rigid slab, with imaginary modes and those under 50 cm⁻¹ raised to that, which understates the entropy of what is loosely bound.", "°C": [200, 300, 400], "forward": {"rev-vdW-DF2_zero_point_change_to_the_top_eV": 0.0, "rev-vdW-DF2_prefactor_over_the_top_at_300_°C_per_s": "2.9e+13", "log10_rate_constant_per_s": {"rev-vdW-DF2": [9.6, 10.4, 10.9], "r²SCAN+rVV10": [8.9, 9.8, 10.5], "optB88-vdW": [9.5, 10.3, 10.9], "RPBE": [10.3, 11.0, 11.4], "range": [1.4, 1.2, 0.9], "range_without_RPBE": [0.7, 0.6, 0.4]}}, "backward": "In every method its free energy only falls, so it's at the theory's ceiling of kT/h, about 1e13 per s.", "from_the_gas": {"about": "Of an ideal gas that is trapped at every collision, and then either leaves or takes this step, on 15 sites a nm².", "collisions_per_site_and_s_at_10_Pa": [5500.0, 5000.0, 4600.0], "log10_chance_per_collision": {"rev-vdW-DF2": [0.0, 0.0, 0.0], "r²SCAN+rVV10": [0.0, 0.0, 0.0], "optB88-vdW": [0.0, 0.0, 0.0], "RPBE": [0.0, 0.0, 0.0], "range": [0.0, 0.0, 0.0], "range_without_RPBE": [0.0, 0.0, 0.0]}}}, "in_rev-vdW-DF2": {"apart": {"Al(C2H5)Br2*": "Al to 4 Al and 1 Ta; Br to 1 Al (×2)", "Al(C2H5)Br*": "Al to 4 Al and 1 Ta; Br to 1 Al", "Br*": "Br to 2 Al"}, "along_the_path": {"before": {"eV_against_the_top_on_the_structures_mesh": -0.26, "parting_Al1–Br3_Å": 2.58, "bonded": "Al to 4 Al and 1 Ta; Br to 1 Al (×2)"}, "top": {"eV_against_the_top_on_the_structures_mesh": 0.0, "parting_Al1–Br3_Å": 3.56, "bonded": "Al to 4 Al and 1 Ta; Br to 1 Al; Br to 2 Al"}, "after": {"eV_against_the_top_on_the_structures_mesh": 0.0, "parting_Al1–Br3_Å": 3.56, "bonded": "Al to 4 Al and 1 Ta; Br to 1 Al; Br to 2 Al"}}, "at_the_top": {"bonds_to_the_slab_Å": {"Al1–Ta(s)": [2.7], "Al1–Al(s)": [2.85, 2.98, 3.0, 3.12], "Br2–Al(s)": [2.54], "Br3–Al(s)": [2.57, 2.67]}, "own_bonds_Å": {"Al1–Br2": 2.54, "Al1–C4": 1.99, "C4–C7": 1.54}, "bader_charge_e": -1.06, "bader_charges_e": {"Al1": 1.25, "Br2": -0.81, "Br3": -0.79, "C4": -0.67, "C7": 0.03}, "work_function_eV": {"clean": 4.01, "with_it": 4.26}, "d_band_centre_of_the_bonded_atoms_when_clean_eV": 0.47, "largest_move_of_a_slab_atom_Å": 0.11, "wavenumbers_cm-1": "27 36 44 50 61 64 111 119 135 141 164 219 262 284 562 608 899 933 978 1166 1209 1365 1387 1437 1450 2886 2907 2946 2964 2995", "structure_Å": "Al1 0.00 0.00 1.48; Br2 1.45 1.76 2.60; Br3 2.85 -1.97 2.29; C4 -1.13 -0.63 2.98; H5 -1.14 0.18 3.73; H6 -2.17 -0.69 2.59; C7 -0.74 -1.96 3.65; H8 -0.75 -2.80 2.94; H9 -1.43 -2.22 4.47; H10 0.27 -1.91 4.08; Ta(s) 0.23 -0.09 -1.21; Al(s) 1.60 -2.28 0.07; Al(s) -1.18 2.09 -0.06; Al(s) -1.16 -2.28 -0.05; Al(s) 1.64 2.09 0.09; Al(s) 4.32 -2.24 0.08"}}, "notes": ["No barrier was sought between the gas and its adsorbed state.", "In rev-vdW-DF2, r²SCAN+rVV10, optB88-vdW the top lies below the reactants or the products, so the barrier is only the rise to the higher of those."], "run_times": ["a search for a fragment's poses with the learned potential PET-MAD (94 atoms): 696 s on 16 vCPUs (Intel Xeon).", "a search for a step's saddles with the learned potential PET-MAD (94 atoms): 741 s on 16 vCPUs (AMD EPYC).", "rev-vdW-DF2 search for a saddle and its ends in our DFT code, with the learned potential PET-MAD choosing the steps, 2 runs (94 atoms): 275 to 2,105 s each on 16 vCPUs (AMD EPYC, Intel Xeon).", "rev-vdW-DF2 relaxation of a slab in our DFT code (84 atoms): 35 s on 16 vCPUs (AMD EPYC).", "rev-vdW-DF2 single point on a slab in our DFT code, with a search for lower electronic states, 3 runs (84 to 94 atoms): 17 to 615 s each on 16 vCPUs (AMD EPYC, Intel Xeon).", "r²SCAN+rVV10 single point on a slab in our DFT code, with a search for lower electronic states, 2 runs (84 to 94 atoms): 101 to 511 s each on 16 vCPUs (AMD EPYC).", "optB88-vdW single point on a slab in our DFT code, with a search for lower electronic states, 2 runs (84 to 94 atoms): 38 to 157 s each on 16 vCPUs (AMD EPYC, Intel Xeon).", "RPBE single point on a slab in our DFT code, with a search for lower electronic states, 2 runs (84 to 94 atoms): 43 to 152 s each on 16 vCPUs (AMD EPYC, Intel Xeon).", "searches for saddles and their ends with a learned potential, and not DFT (94 atoms): 28 s on one shared H100.", "rev-vdW-DF2 force constants of an adsorbate by finite differences in our DFT code, 2 runs (94 atoms): 852 to 900 s each on 16 vCPUs (Intel Xeon)."]}